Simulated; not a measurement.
{"formula": "Y6Cu5Al", "space_group": "Cmmm", "property": "Bader charges", "method": {"name": "r²SCAN, with Bader's analysis of the density", "program": "our DFT code", "known_error": "In our tests on over 100 crystals, our DFT code's and VASP's mean charges of an element differed by 0.01 e in the median, and by about 0.3 e at most, in perchlorates, where our DFT code's match a calculation with all the electrons."}, "notes": ["Sites are numbered by element in the order of the structure's list, and are given only where an element's atoms differ by 0.05 e or more.", "A Bader charge is not an oxidation state: in a salt it's usually smaller, and in an alloy it also counts how the atoms share the space.", "Our own script averages the atoms' charges, and gives any maximum of the density on a bond between two like atoms of a non-metal or metalloid to those atoms.", "Electrons between the atoms, as in an electride, count as an atom's unless the density has a maximum there."], "structure": {"cell": {"a": 4.904, "b": 14.818, "c": 7.038}, "sites": [["Y", "4k", 0, 0, 0.2395], ["Y", "8n", 0, 0.3301, 0.2478], ["Cu", "2b", 0.5, 0, 0], ["Cu", "4i", 0, 0.1678, 0], ["Cu", "4j", 0, 0.154, 0.5], ["Al", "2c", 0.5, 0, 0.5]], "relaxed_in": "r²SCAN", "starting_structure": "a calculated one from the Alexandria database"}, "values": {"mean_charges_e": {"Y": 1.49, "Cu": -1.51, "Al": -1.39}, "charges_of_unlike_sites_e": {"Cu1": -1.43, "Cu2": -1.56, "Cu3": -1.49}, "mean_basin_volumes_Å3": {"Y": 16.9, "Cu": 25.3, "Al": 27.8}}, "ground_state": {"method": "r²SCAN", "program": "our DFT code", "energy_above_hull_meV_per_atom": 34, "magnetic_order": "none"}, "run_times": {"this_property": ["Our DFT code, r²SCAN single point with Bader charges (12 atoms, 360 k-points): 16 s on 16 vCPUs (AMD EPYC)."]}}